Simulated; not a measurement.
{"formula": "Th2S5", "space_group": "Pbcn", "property": "point defect", "of": {"defect": "P on S's site", "site": ["S", "8d", 0.0978, 0.3986, 0.1506]}, "method": {"name": "DD-RSH-CAM supercell at one k-point, with the atoms held where r²SCAN left them after a search in PBEsol, and corrected for its size", "program": "VASP 6.6.1, with our DFT code for the band gap and the permittivities, and pydefect 0.10.1 for the correction", "known_error": "Four deep acceptors' levels were 0.4 to 1.2 eV deeper than measured."}, "notes": ["Only the nearest neighbours are listed, so longer bonds may be left out.", "The remaining notes are on the crystal's structure and ground state.", "The gap in r²SCAN is typically 20 to 30% too narrow, by our tests."], "caution": "Some of these results are doubtful; see the notes after them.", "structure": {"cell": {"a": 7.646, "b": 10.226, "c": 7.686}, "sites": [["Th", "8d", 0.2325, 0.1461, 0.0203], ["S", "4c", 0, 0.7517, 0.25], ["S", "8d", 0.0978, 0.3986, 0.1506], ["S", "8d", 0.1381, 0.1082, 0.389]], "relaxed_in": "r²SCAN", "starting_structure": "a calculated one from the Materials Project"}, "values": {"host_band_gap_eV": 2.8, "stable_charges": null, "transition_levels": [{"charges": "+3/0", "above_valence_band_eV": null, "below_conduction_band_eV": null}, {"charges": "0/-1", "above_valence_band_eV": 0.6, "below_conduction_band_eV": 2.21}]}, "ground_state": {"method": "r²SCAN", "program": "our DFT code", "energy_above_hull_meV_per_atom": 0, "magnetic_order": "none"}, "notes_on_the_results": {"notes": ["Charges from +3 to −1 were calculated, in a supercell of 56 atoms whose images lie 10.8 Å apart. There, at one mean-value k-point, away from Γ, VASP relaxed 18 defect structures with PBEsol, and then, with r²SCAN, the best at each charge that the defect held. A relaxation stops, often at its first step in the second functional, once it is predicted to gain under 4 meV more in the first or 8 meV in the second, and that gain is counted. One that runs out of steps may have up to 50 meV left. The size correction (after Kumagai and Oba) uses a static permittivity of 18 to 33 by axis. Of three sites it is on the one that is lowest at a charge of −1, by 0.21 and 1.28 eV in PBEsol. Its other charges were started only there, and on another site its levels may differ.", "VASP then ran DD-RSH-CAM on six of the defect's structures and on the perfect cell, with the atoms held. Those are the states that were stable in r²SCAN or might become so, and the hybrid hasn't tested any other charge. The valence-band top is the perfect cell's highest level, moved by r²SCAN's step from its k-point to the true top, and the gap of 2.8 eV is DD-RSH-CAM's by our DFT code. These values leave out spin–orbit coupling, which widens the ground state's gap by 0.02 eV. DD-RSH-CAM's share of exact exchange falls from 100% at short range to 10% at long range, which is the inverse of the crystal's electronic permittivity, and is half way between at 0.4 Å. Where a band edge is made of f levels, DD-RSH-CAM's gap can be far too wide. In our tests of CeO₂ and ThO₂, whose f shells are empty, it is 5.0 and 7.3 eV, where HSE06 gives 3.6 and 6.1.", "The study in r²SCAN has these doubts. The closed shell at a charge of +1 came out unstable beside a stable open one, from whose structure it wasn't started. So a lower form or spin of it may have been missed, and its energy and levels aren't settled. The hybrid ran only on its structures, so a level beside a charge of +1 isn't settled here either.", "As the Fermi level rises through the gap, the defect's charge seems to go from +3 to 0, then −1. (+3/0) isn't settled, and came out 0.54 eV above the valence-band top and 2.26 eV below the conduction-band bottom. It takes more than one electron at once (negative U), and there the charge +2 lies 0.13 eV higher and +1 lies 0.25 eV higher. (0/−1) lies 0.60 eV above the valence-band top and 2.21 eV below the conduction-band bottom.", "Counting from the valence-band top, the study from r²SCAN's energies, in HSE06's gap of 2.7 eV, has (+3/0) at 0.48 eV; (0/−1) at 0.52 eV. That puts (+3/0) 2.26 eV and (0/−1) 2.21 eV below HSE06's conduction-band bottom. Not all of that study's levels are settled.", "At a charge of −1, it has 1 S at 2.16 Å, where S had 1 S at 2.14 Å. At a charge of 0, with one unpaired electron and 42% of the atoms' spin on one P, it has 1 S at 2.13 Å, where S had 1 S at 2.14 Å. At a charge of +3, it has 2 S at 2.13 Å, where S had 1 S at 2.14 Å, and lies 0.6 Å off the site, and one S atom has moved 0.7 Å towards the defect's site.", "Much of the conduction-band bottom lies on Th, whose 5f levels r²SCAN misplaces, so the defect's levels are less sure than usual."]}, "run_times": {"this_property": ["Our DFT code, r²SCAN DFPT permittivity and Born charges with their ground state (28 atoms, 36 k-points, 100-point k-mesh for the density and further k-points of its own for the field's response): 2.6 min on 16 vCPUs (AMD EPYC).", "Our DFT code, RPA@r²SCAN dielectric matrix at one q-point with its ground state (28 atoms, 1 k-point, 2,507 empty bands, 100 eV screening cutoff): 94 s on 16 vCPUs (Intel Xeon).", "Our DFT code, DD-RSH-CAM single point (28 atoms, 3×3×3 k-mesh): 2.5 min on 32 vCPUs (Intel Xeon).", "Our DFT code, DD-RSH-CAM's screened stand-in single point with band energies (28 atoms, 3×3×3 k-mesh, bands at 5 k-points): 5.2 min on 32 vCPUs (Intel Xeon).", "Our DFT code, r²SCAN single point (28 atoms, 3×3×3 k-mesh): 25 s on 4 vCPUs (Intel Xeon).", "Our DFT code, HSE06 single point with band energies (28 atoms, 3×3×3 k-mesh, bands at 5 k-points): 3.5 min on 32 vCPUs (AMD EPYC).", "Our DFT code, r²SCAN single point with band energies (28 atoms, 32 k-points, bands at 4 k-points): 40 s on 4 vCPUs (Intel Xeon).", "Our DFT code, r²SCAN DFPT Γ-point phonons, permittivity and Born charges with their ground state (28 atoms, 36 k-points, 100-point k-mesh for the density and further k-points of its own for the field's response): 7.6 min on 16 vCPUs (Intel Xeon).", "pydefect, finite-size charge corrections, 39 runs: 1 to 4 s each on 4 vCPUs, summing to 89 s.", "Its runs, timed or not, include those on the perfect crystal, and the semilocal search for the defect's structures."]}}